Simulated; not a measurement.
{"formula": "Pt12In3Sn", "space_group": "P4/mmm", "property": "Bader charges", "method": {"name": "r²SCAN, with Bader's analysis of the density", "program": "our DFT code", "known_error": "In our tests on over 100 crystals, our DFT code's and VASP's mean charges of an element differed by 0.01 e in the median, and by about 0.3 e at most, in perchlorates, where our DFT code's match a calculation with all the electrons."}, "notes": ["A Bader charge is not an oxidation state: in a salt it's usually smaller, and in an alloy it also counts how the atoms share the space.", "Our own script averages the atoms' charges, and gives any maximum of the density on a bond between two like atoms of a non-metal or metalloid to those atoms.", "Electrons between the atoms, as in an electride, count as an atom's unless the density has a maximum there.", "The values leave out spin–orbit coupling."], "caution": "The crystal's structure or ground state is in some doubt; see the notes after the results.", "structure": {"cell": {"a": 4.013, "c": 16.091}, "sites": [["Pt", "1a", 0, 0, 0], ["Pt", "1b", 0, 0, 0.5], ["Pt", "2g", 0, 0, 0.2503], ["Pt", "4i", 0, 0.5, 0.1247], ["Pt", "4i", 0, 0.5, 0.375], ["In", "1c", 0.5, 0.5, 0], ["In", "2h", 0.5, 0.5, 0.2487], ["Sn", "1d", 0.5, 0.5, 0.5]], "relaxed_in": "r²SCAN", "starting_structure": "a calculated one from the Alexandria database"}, "values": {"mean_charges_e": {"Pt": -0.39, "In": 1.14, "Sn": 1.25}, "mean_basin_volumes_Å3": {"Pt": 17.3, "In": 12.8, "Sn": 13.4}}, "ground_state": {"method": "r²SCAN", "program": "our DFT code", "energy_above_hull_meV_per_atom": 2, "magnetic_order": "none"}, "notes_on_the_results": {"notes": ["The remaining notes are on the crystal's structure and ground state.", "Spin–orbit coupling takes the ground state's density of states at the Fermi level from 0.69 to 0.53 per eV per atom. So large a change may come from a sharp peak, and is then unreliable."]}, "run_times": {"this_property": ["Our DFT code, r²SCAN single point with Bader charges (16 atoms, 864 k-points): 40 s on 16 vCPUs (Intel Xeon)."]}}